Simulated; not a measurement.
{"formula": "MgZnS2", "space_group": "Pmc2_1", "property": "point defect", "of": {"defect": "Li on Zn's site"}, "method": {"name": "DD-RSH-CAM supercell at one k-point, with the atoms held where r²SCAN left them after a search in PBEsol, and corrected for its size", "program": "VASP 6.6.1, with our DFT code for the band gap and the permittivities, and pydefect 0.10.1 for the correction", "known_error": "Four deep acceptors' levels were 0.4 to 1.2 eV deeper than measured."}, "notes": ["Charges from +1 to −1 were calculated, in a supercell of 48 atoms whose images lie 10.1 Å apart. There, at one mean-value k-point, away from Γ, VASP relaxed ten defect structures with PBEsol, and then, with r²SCAN, the best at each charge that the defect held. A relaxation stops, often at its first step in the second functional, once it is predicted to gain under 4 meV more in the first or 8 meV in the second, and that gain is counted. One that runs out of steps may have up to 50 meV left. The size correction (after Kumagai and Oba) uses a static permittivity of 7.1 to 7.6 by axis.", "VASP then ran DD-RSH-CAM on four of the defect's structures and on the perfect cell, with the atoms held. Those are the states that were stable in r²SCAN or might become so, and the hybrid hasn't tested any other charge. The valence-band top is the perfect cell's highest level, moved by r²SCAN's step from its k-point to the true top, and the gap of 4.8 eV is DD-RSH-CAM's by our DFT code. DD-RSH-CAM's share of exact exchange falls from 100% at short range to 22% at long range, which is the inverse of the crystal's electronic permittivity, and is half way between at 0.4 Å.", "This Li has no valence electron left to give once the defect's charge is −1, so at +1 the further holes are on the host's atoms. Only the nearest neighbours are listed, so longer bonds may be left out.", "The remaining notes are on the crystal's structure and ground state.", "The gap in r²SCAN is typically 20 to 30% too narrow, by our tests."], "caution": "Some of these results are doubtful; see the notes after them.", "structure": {"cell": {"a": 3.906, "b": 6.795, "c": 6.368}, "sites": [["Mg", "2a", 0, 0.1708, 0], ["Zn", "2b", 0.5, 0.336, 0.5], ["S", "2a", 0, 0.1737, 0.3853], ["S", "2b", 0.5, 0.3434, 0.8679]], "relaxed_in": "r²SCAN", "starting_structure": "a calculated one from the Alexandria database"}, "values": {"host_band_gap_eV": 4.8, "stable_charges": [1, -1], "transition_levels": [{"charges": "+1/-1", "above_valence_band_eV": 1.02, "below_conduction_band_eV": 3.77}]}, "ground_state": {"method": "r²SCAN", "program": "our DFT code", "energy_above_hull_meV_per_atom": 26, "magnetic_order": "none"}, "notes_on_the_results": {"notes": ["As the Fermi level rises through the gap, the defect's charge goes from +1 to −1. (+1/−1) lies 1.02 eV above the valence-band top and 3.77 eV below the conduction-band bottom. It takes more than one electron at once (negative U), and there the charge 0 lies 0.18 eV higher.", "Counting from the valence-band top, the study from r²SCAN's energies, in HSE06's gap of 3.9 eV, has (+1/0) unsettled at 0.04 eV; (0/−1) at 0.78 eV. That puts (0/−1) 3.10 eV below HSE06's conduction-band bottom. That study's energy at a charge of 0 isn't plain r²SCAN's, whose self-interaction tends to spread a carrier. The trapped hole's energy is taken from its orbital, as calculated in the same structure without that carrier.", "At a charge of −1, it has 4 S at 2.39 to 2.43 Å, where Zn had 4 S at 2.35 Å. At a charge of +1, it has 4 S at 2.29 to 2.62 Å, where Zn had 4 S at 2.35 Å, and lies 0.7 Å off the site, and one S atom has moved 1.3 Å off its site, and two S have formed a bond of 2.14 Å.", "With self-interaction taken out, the study in r²SCAN traps a hole 0.78 eV from the valence-band top, at a charge of 0. Methods can differ by half an eV or more on such a carrier, even on one structure."]}, "run_times": {"this_property": ["Our DFT code, r²SCAN DFPT permittivity and Born charges with their ground state (8 atoms, 54 k-points, further k-points of its own for the field's response): 43 s on 4 vCPUs (AMD EPYC).", "Our DFT code, RPA@r²SCAN dielectric matrix at one q-point with its ground state (8 atoms, 4 k-points, 705 empty bands, 150 eV screening cutoff): 14 s on 16 vCPUs (AMD EPYC).", "Our DFT code, DD-RSH-CAM single point (8 atoms, 45 k-points): 22 s on 16 vCPUs (AMD EPYC).", "Our DFT code, DD-RSH-CAM's screened stand-in single point with band energies (8 atoms, 45 k-points, bands at 1 k-point): 36 s on 16 vCPUs (AMD EPYC).", "Our DFT code, r²SCAN single point (8 atoms, 54 k-points): 7 s on 4 vCPUs (AMD EPYC).", "Our DFT code, HSE06 single point with band energies (8 atoms, 45 k-points, bands at 1 k-point): 25 s on 16 vCPUs (AMD EPYC).", "Our DFT code, r²SCAN single point with band energies (8 atoms, 128 k-points, bands at 4 k-points): 10 s on 4 vCPUs (AMD EPYC).", "Our DFT code, r²SCAN DFPT Γ-point phonons, permittivity and Born charges with their ground state (8 atoms, 54 k-points, further k-points of its own for the field's response): 44 s on 16 vCPUs (Intel Xeon).", "pydefect, finite-size charge corrections, 18 runs: 2 to 4 s each on 4 vCPUs (AMD EPYC), summing to 57 s.", "Its runs, timed or not, include those on the perfect crystal, and the semilocal search for the defect's structures."]}}